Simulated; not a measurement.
{"formula": "RaLaCuS3", "space_group": "Cmcm", "property": "spin–orbit splittings at the band edges", "method": {"name": "r²SCAN with spin–orbit coupling", "program": "dft", "known_error": "In our tests on 11 semiconductors with no atom heavier than tellurium, r²SCAN's split-off energies were typically 5% under the measured ones (in Carrier and Wei, arXiv:cond-mat/0403409), while its gaps are usually too narrow, and its spin splittings have had only one test against measurement (Sakano et al., arXiv:1205.3005)."}, "notes": ["The bands, and so the gap, were made self-consistent with spin–orbit coupling, with no atom moved.", "The crystal has an inversion, which with time reversal keeps every level twofold, so no band's spins are split.", "Coordinates of k are in the reciprocal axes of the conventional cell.", "The remaining notes are on the crystal's structure and ground state.", "Nearly all the compounds of Ra from which the hull is built are copies of like elements' compounds, so a missing competing phase is likelier than usual.", "r²SCAN+rVV10 puts Cu's and Ag's filled d levels too high, so such a compound's gap is typically 0.6 to 1.1 eV too narrow, and can close."], "structure": {"cell": {"a": 4.17, "b": 13.728, "c": 10.754}, "sites": [["Ra", "4c", 0, 0.2579, 0.25], ["La", "4a", 0, 0, 0], ["Cu", "4c", 0, 0.5354, 0.25], ["S", "4c", 0, 0.9382, 0.25], ["S", "8f", 0, 0.3662, 0.5727]], "relaxed_in": "r²SCAN+rVV10", "starting_structure": "a guess, made by putting other elements into another crystal's structure, with its cell estimated from like compounds, by learned potentials and a fit to DFT's volumes"}, "values": {"r²SCAN_gap_without_the_coupling_eV": 1.66, "r²SCAN_gap_with_the_coupling_eV": 1.66, "valence_top_at": "Γ", "conduction_bottom_at": "zone-boundary point k = (0, 1, 0)", "valence_spin_splitting_meV": 0, "valence_spin_splitting_coefficient_α_eV_Å": 0, "conduction_spin_splitting_meV": 0, "conduction_spin_splitting_coefficient_α_eV_Å": 0}, "ground_state": {"method": "r²SCAN+rVV10", "program": "dft", "energy_above_hull_meV_per_atom": 0, "magnetic_order": "none"}, "notes_on_the_results": {"notes": ["Without the coupling, neither edge is a threefold level that lies clear of the other bands, so no split-off energy is given."]}, "run_times": {"this_property": ["r²SCAN single point, 2 runs (12 atoms): 9 s (48 k-points) and 19 s (144 k-points) on 4 vCPUs (AMD EPYC).", "r²SCAN single point with band energies, 2 runs (12 atoms, 48 k-points): 17 s (bands at 8 k-points) and 18 s (bands at 52 k-points) on 4 vCPUs (AMD EPYC).", "r²SCAN+SOC single point with band energies (12 atoms, 48 k-points, with a search for the band edges over many further k-points): 1.9 min on 16 vCPUs (AMD EPYC).", "Together these used 35 vCPU-minutes."]}}